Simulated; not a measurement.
{"material": "amorphous SiO₂/largely crystalline HfO₂ with an oxide layer of 50% La and 50% Pa", "family": "dipole layers between amorphous silica and largely crystalline hafnia", "design": {"dopant": "La", "codopant": "Pa", "share": 50}, "added_cations_1e14_per_cm2": {"La": 3.63, "Pa": 3.63}, "method": "Learned potentials made this structure. NEP89 quenched the two films, and PET-MAD relaxed them, and then, with every mass set to 25 u, melted the middle of the stack at 5000 K, held it at 3200 K for 4.5 ps, cooled it to 1400 K in 9 ps and then to 100 K, and relaxed it. r²SCAN at 500 eV (PAW, Γ point, dipole correction) then relaxed it for up to 12 steps, towards 0.12 eV/Å. Atoms tagged 0 stayed where the potentials put them, and those tagged 2 moved as one body. The undoped stacks' and crystalline oxides' values were calculated beforehand in the DFT code, with the same PAW files. A threshold shift is the vacuum step of a blank, which is the same stack with a layer of HfO₂, less this stack's.", "check_against_measurements": "This method missed its check: for six elements, differences between mean shifts were 0.32 V off, where 0.25 was allowed and predicting no change gives 0.44. That supports a large change's direction, and not its size. The other quantities are unchecked. No measured shift was compared for Pa.", "limits": "There is no silicon channel, gate metal or fixed charge, and the layer was put at the interface by hand. The potentials have no explicit long-range electrostatics. PET-MAD's energies favour large dipoles more than r²SCAN's do, so it probably exaggerates differences between layers. The slab's free faces can set its gap. The melt's height is fixed by an assumed volume for each oxide, which the added thickness mostly repeats.", "note": "This is one small glass. Its step scatters from glass to glass by 0.6 to 1.2 V, depending on the layer, so only the mean of many is a prediction. A state's shares are as the DFT code divides it among the atoms, and another division would give other shares.", "zero_of_the_shifts": "The blank only adds HfO₂ to HfO₂, which should shift nothing, yet its vacuum step lies 0.26 ± 0.05 V from that of the stack with no layer, for an unknown cause. So the zero of these shifts is unsure by about that much, and those from the blank were mostly more negative than the measured ones.", "threshold_shift_of_all_cells_V": {"mean": -0.387, "standard_error": 0.07, "cells": 128, "mean_from_the_stack_with_no_layer": -0.122}, "r2SCAN": {"vacuum_step_hafnia_less_silica_eV": -1.315, "slab_gap_eV": 3.054, "highest_filled_state_shares": {"Si": 0.0, "O": 0.94, "Hf": 0.05, "Pa": 0.01, "La": 0.0}, "lowest_empty_state_shares": {"Si": 0.0, "O": 0.1, "Hf": 0.01, "Pa": 0.89, "La": 0.0}, "threshold_shift_V": -0.603, "largest_force_left_eV_per_angstrom": 0.054, "dopants": {"La": {"effective_coordination_number": 5.32, "oxygen_bond_angstrom": 2.443, "share_of_its_oxygens_on_Si": 0.55, "share_of_its_oxygens_on_Hf": 0.55}, "Pa": {"effective_coordination_number": 5.8, "oxygen_bond_angstrom": 2.185, "share_of_its_oxygens_on_Si": 0.3, "share_of_its_oxygens_on_Hf": 0.65}}, "Si_O_Si_bridges": 39, "oxygens_on_one_Si": 18, "O_O_bonds": 0}, "structure_from_the_learned_potentials": {"cell_angstrom": [10.5, 10.5, 29.0], "elements": "Si Si O O Si O Si O O O O O Si O O O Si O O O O Si O O Si O O O O O Si O O O O O O Si O O Si O O O Si O O O O O O Si O Si O O O Si O Si Si O Si Si Si Si Si O Si O Si O O O O Hf O Hf O O Hf O O Hf Hf Hf O Hf Hf O Hf O O O O O O O O Hf Hf O O O Hf Hf O Hf O O O O O Hf O O Hf Hf O O O Hf O O O O O Hf O O O Hf Hf O O O O Hf Hf Hf O O O O Pa La O O O O La O O O O La Pa O O Pa O O La O O O O Pa", "tags": "111011001010100101001111001110011000111011100111001000000111101000000110222122221111121121111222212122212212221121122211112111211122212211212121111111111111111111111111", "positions_angstrom": [[9.38, 8.562, 11.092], [7.985, 6.325, 12.686], [9.547, 7.597, 9.785], [8.092, 8.083, 7.538], [0.342, 3.25, 8.764], [6.774, 0.428, 11.965], [3.524, 4.917, 7.563], [3.116, 3.634, 6.619], [3.501, 0.21, 10.538], [4.098, 6.416, 5.072], [6.624, 9.412, 14.345], [0.769, 2.7, 5.642], [8.003, 0.858, 11.008], [2.774, 8.664, 6.041], [2.64, 6.227, 7.204], [7.567, 1.576, 9.602], [5.498, 5.743, 5.704], [0.796, 4.751, 9.116], [1.29, 6.825, 5.116], [4.812, 10.078, 5.636], [2.45, 9.464, 13.105], [4.381, 4.27, 10.568], [8.513, 7.856, 12.26], [5.615, 9.572, 9.603], [6.309, 0.128, 5.83], [5.06, 5.32, 7.21], [3.789, 7.657, 10.312], [0.448, 8.608, 11.53], [3.512, 4.63, 9.166], [6.863, 2.955, 7.273], [2.055, 2.389, 6.599], [5.076, 1.676, 8.935], [8.9, 1.779, 12.003], [10.346, 6.828, 7.457], [1.585, 2.335, 8.157], [8.13, 5.674, 8.551], [10.242, 2.571, 10.065], [5.943, 9.989, 12.976], [5.445, 8.692, 12.056], [6.619, 6.899, 5.648], [10.404, 2.345, 11.647], [0.405, 3.629, 12.476], [6.43, 7.135, 10.064], [3.594, 10.123, 8.071], [2.75, 7.057, 5.811], [8.118, 5.496, 11.257], [5.948, 4.545, 10.093], [3.672, 5.319, 11.6], [6.418, 1.572, 5.07], [9.166, 7.465, 5.216], [4.631, 2.278, 17.945], [3.431, 10.082, 6.464], [10.021, 4.987, 5.705], [7.791, 7.989, 5.93], [2.642, 0.963, 6.1], [6.151, 4.342, 5.096], [6.517, 0.387, 7.415], [1.131, 8.517, 13.02], [8.804, 9.981, 10.644], [4.473, 0.194, 9.274], [5.913, 2.243, 16.9], [9.66, 3.036, 7.626], [7.138, 5.661, 9.956], [9.029, 7.041, 8.377], [10.364, 6.546, 5.846], [6.956, 3.012, 5.64], [6.589, 1.735, 8.3], [8.534, 3.008, 5.243], [9.867, 3.431, 6.051], [0.975, 1.142, 11.796], [5.274, 8.232, 10.448], [7.341, 9.453, 5.377], [5.966, 7.445, 23.923], [8.359, 9.194, 21.916], [3.159, 0.444, 23.871], [2.966, 7.21, 16.729], [5.638, 2.195, 22.112], [9.776, 0.441, 22.401], [5.966, 0.445, 23.924], [3.109, 9.196, 21.914], [0.311, 0.534, 18.553], [9.327, 5.856, 18.083], [9.796, 4.222, 16.042], [3.749, 4.115, 16.594], [0.195, 7.497, 18.106], [7.11, 9.194, 23.501], [9.503, 9.302, 18.163], [3.052, 5.612, 19.737], [4.524, 7.445, 22.397], [6.701, 5.994, 16.48], [3.387, 9.053, 19.653], [1.063, 5.13, 19.599], [7.107, 0.384, 19.454], [5.638, 5.694, 22.111], [3.108, 2.196, 21.914], [0.717, 0.441, 23.927], [3.108, 5.698, 21.914], [0.244, 0.508, 16.484], [8.407, 3.946, 23.875], [8.314, 5.87, 19.85], [1.862, 5.692, 23.502], [5.966, 3.946, 23.925], [0.387, 9.193, 22.114], [4.7, 0.355, 13.523], [7.111, 5.694, 23.502], [1.862, 2.192, 23.502], [6.646, 5.288, 19.132], [7.111, 2.194, 23.502], [0.716, 3.943, 23.93], [3.157, 3.944, 23.87], [6.81, 8.612, 16.995], [1.615, 9.752, 19.253], [8.358, 2.196, 21.917], [5.318, 9.612, 16.12], [4.195, 5.885, 17.809], [3.158, 7.445, 23.873], [9.774, 7.442, 22.402], [4.525, 3.946, 22.397], [4.18, 0.398, 20.19], [9.59, 0.47, 20.268], [9.698, 7.54, 20.156], [8.558, 5.816, 15.973], [0.386, 5.692, 22.115], [1.479, 8.594, 16.686], [9.505, 7.521, 16.217], [4.27, 3.968, 20.367], [0.386, 2.193, 22.117], [5.984, 6.948, 18.072], [7.142, 7.696, 19.6], [4.307, 7.315, 20.292], [0.718, 7.442, 23.926], [1.863, 9.191, 23.501], [9.774, 3.942, 22.402], [2.827, 4.006, 18.415], [8.408, 7.445, 23.876], [8.408, 0.443, 23.874], [9.626, 2.228, 18.258], [8.295, 9.289, 19.799], [4.526, 0.446, 22.399], [3.487, 2.257, 19.606], [5.637, 9.195, 22.111], [4.384, 8.531, 17.847], [8.358, 5.696, 21.917], [1.233, 6.015, 16.927], [3.029, 1.182, 12.308], [4.308, 6.815, 13.359], [3.917, 8.309, 15.252], [8.948, 5.818, 13.914], [2.263, 1.608, 14.218], [6.407, 0.808, 16.361], [1.867, 6.342, 10.335], [1.596, 6.944, 13.1], [1.905, 3.457, 16.141], [3.335, 5.643, 15.291], [7.141, 2.875, 17.752], [0.912, 4.788, 14.328], [1.976, 10.323, 15.375], [5.336, 3.251, 15.768], [0.195, 9.2, 14.174], [7.939, 2.274, 19.587], [6.473, 6.295, 13.192], [4.081, 2.855, 11.246], [8.753, 9.59, 15.727], [1.595, 1.982, 19.071], [2.192, 7.346, 18.861], [3.611, 0.247, 16.471], [9.126, 3.982, 20.231], [0.567, 4.005, 17.881]]}, "structure_after_r2SCAN": {"cell_angstrom": [10.5, 10.5, 29.0], "elements": "Si Si O O Si O Si O O O O O Si O O O Si O O O O Si O O Si O O O O O Si O O O O O O Si O O Si O O O Si O O O O O O Si O Si O O O Si O Si Si O Si Si Si Si Si O Si O Si O O O O Hf O Hf O O Hf O O Hf Hf Hf O Hf Hf O Hf O O O O O O O O Hf Hf O O O Hf Hf O Hf O O O O O Hf O O Hf Hf O O O Hf O O O O O Hf O O O Hf Hf O O O O Hf Hf Hf O O O O Pa La O O O O La O O O O La Pa O O Pa O O La O O O O Pa", "tags": "111011001010100101001111001110011000111011100111001000000111101000000110222122221111121121111222212122212212221121122211112111211122212211212121111111111111111111111111", "positions_angstrom": [[9.388, 8.58, 11.056], [8.013, 6.331, 12.65], [9.567, 7.599, 9.772], [8.092, 8.083, 7.538], [0.347, 3.264, 8.747], [6.781, 0.493, 11.942], [3.524, 4.917, 7.563], [3.116, 3.634, 6.619], [3.552, 0.192, 10.551], [4.098, 6.416, 5.072], [6.664, 9.435, 14.286], [0.769, 2.7, 5.642], [8.023, 0.881, 10.986], [2.774, 8.664, 6.041], [2.64, 6.227, 7.204], [7.574, 1.602, 9.593], [5.498, 5.743, 5.704], [0.803, 4.763, 9.088], [1.29, 6.825, 5.116], [4.812, 10.078, 5.636], [2.463, 9.511, 13.043], [4.384, 4.309, 10.553], [8.551, 7.862, 12.235], [5.653, 9.59, 9.551], [6.309, 0.128, 5.83], [5.06, 5.32, 7.21], [3.851, 7.672, 10.287], [0.463, 8.669, 11.457], [3.504, 4.638, 9.16], [6.863, 2.955, 7.273], [2.055, 2.389, 6.599], [5.073, 1.682, 8.918], [8.954, 1.766, 11.984], [10.346, 6.828, 7.457], [1.585, 2.335, 8.157], [8.13, 5.674, 8.551], [10.232, 2.581, 10.037], [5.972, 10.016, 12.931], [5.516, 8.722, 12.002], [6.619, 6.899, 5.648], [10.447, 2.329, 11.603], [0.488, 3.6, 12.424], [6.488, 7.162, 10.039], [3.594, 10.123, 8.071], [2.75, 7.057, 5.811], [8.148, 5.49, 11.234], [5.943, 4.588, 10.088], [3.64, 5.337, 11.578], [6.418, 1.572, 5.07], [9.166, 7.465, 5.216], [4.783, 2.375, 17.824], [3.431, 10.082, 6.464], [10.021, 4.987, 5.705], [7.791, 7.989, 5.93], [2.642, 0.963, 6.1], [6.151, 4.342, 5.096], [6.517, 0.387, 7.415], [1.149, 8.555, 12.937], [8.789, 9.989, 10.608], [4.489, 0.195, 9.26], [6.037, 2.313, 16.744], [9.66, 3.036, 7.626], [7.157, 5.67, 9.945], [9.029, 7.041, 8.377], [10.364, 6.546, 5.846], [6.956, 3.012, 5.64], [6.589, 1.735, 8.3], [8.534, 3.008, 5.243], [9.867, 3.431, 6.051], [1.04, 1.142, 11.706], [5.333, 8.254, 10.405], [7.341, 9.453, 5.377], [6.057, 7.489, 23.775], [8.449, 9.238, 21.767], [3.249, 0.488, 23.722], [3.051, 7.244, 16.634], [5.728, 2.239, 21.964], [9.866, 0.485, 22.253], [6.056, 0.489, 23.775], [3.2, 9.24, 21.765], [0.409, 0.545, 18.428], [9.453, 5.836, 17.963], [9.93, 4.233, 15.944], [3.868, 4.169, 16.479], [0.293, 7.516, 17.994], [7.2, 9.238, 23.352], [9.595, 9.335, 18.042], [3.144, 5.651, 19.609], [4.615, 7.489, 22.248], [6.799, 6.09, 16.399], [3.462, 9.093, 19.531], [1.162, 5.205, 19.466], [7.201, 0.45, 19.3], [5.728, 5.738, 21.963], [3.199, 2.24, 21.766], [0.807, 0.486, 23.778], [3.199, 5.742, 21.766], [0.368, 0.516, 16.373], [8.497, 3.99, 23.727], [8.431, 5.902, 19.713], [1.952, 5.736, 23.353], [6.056, 3.99, 23.776], [0.477, 9.237, 21.965], [4.696, 0.345, 13.472], [7.202, 5.738, 23.353], [1.952, 2.236, 23.353], [6.767, 5.304, 19.017], [7.201, 2.238, 23.353], [0.807, 3.987, 23.781], [3.247, 3.989, 23.721], [6.891, 8.715, 16.978], [1.67, 9.764, 19.185], [8.449, 2.24, 21.768], [5.379, 9.671, 16.058], [4.3, 5.917, 17.696], [3.249, 7.489, 23.724], [9.864, 7.486, 22.253], [4.616, 3.99, 22.249], [4.266, 0.441, 20.033], [9.654, 0.521, 20.12], [9.791, 7.586, 20.016], [8.649, 5.805, 15.908], [0.477, 5.737, 21.966], [1.55, 8.608, 16.601], [9.568, 7.521, 16.135], [4.368, 4.002, 20.226], [0.476, 2.237, 21.968], [6.071, 7.002, 18.002], [7.246, 7.708, 19.531], [4.415, 7.354, 20.144], [0.808, 7.486, 23.778], [1.953, 9.235, 23.352], [9.864, 3.986, 22.254], [2.921, 4.044, 18.29], [8.498, 7.489, 23.728], [8.498, 0.487, 23.726], [9.732, 2.26, 18.149], [8.353, 9.334, 19.645], [4.616, 0.49, 22.25], [3.592, 2.299, 19.455], [5.727, 9.24, 21.962], [4.473, 8.56, 17.742], [8.449, 5.741, 21.768], [1.335, 6.034, 16.821], [3.074, 1.247, 12.252], [4.341, 6.888, 13.265], [3.932, 8.408, 15.168], [8.994, 5.812, 13.855], [2.289, 1.589, 14.14], [6.475, 0.863, 16.212], [1.88, 6.406, 10.247], [1.625, 6.987, 12.989], [2.024, 3.528, 16.027], [3.441, 5.703, 15.185], [7.291, 2.918, 17.575], [0.998, 4.816, 14.238], [2.07, 10.296, 15.277], [5.435, 3.3, 15.608], [0.226, 9.192, 14.117], [8.067, 2.321, 19.443], [6.502, 6.315, 13.143], [4.131, 2.878, 11.217], [8.816, 9.607, 15.651], [1.716, 2.006, 18.867], [2.298, 7.39, 18.741], [3.667, 0.276, 16.438], [9.254, 4.005, 20.086], [0.694, 4.019, 17.772]]}, "run_times": ["melt and quench of 2 cells with the learned potential PET-MAD, 64 runs (168 atoms): 1,933 to 6,230 s each on 4 vCPUs (AMD EPYC, Intel Xeon).", "r²SCAN relaxation, 128 runs (168 atoms): 371 to 2,107 s each on 16 vCPUs (AMD EPYC, Intel Xeon).", "HSE06 single point, 4 runs (168 atoms): 621 to 896 s each on 16 vCPUs (AMD EPYC, Intel Xeon)."]}